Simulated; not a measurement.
{"formula": "AgSe3I", "space_group": "Pmna", "property": "Bader charges", "method": {"name": "r²SCAN+rVV10, with Bader's analysis of the density", "program": "our DFT code", "known_error": "In our tests on over 100 crystals, our DFT code's and VASP's mean charges of an element differed by 0.01 e in the median, and by about 0.3 e at most, in perchlorates, where our DFT code's match a calculation with all the electrons."}, "notes": ["A Bader charge is not an oxidation state: in a salt it's usually smaller, and in an alloy it also counts how the atoms share the space.", "Our own script averages the atoms' charges, and gives any maximum of the density on a bond between two like atoms of a non-metal or metalloid to those atoms.", "The values leave out spin–orbit coupling.", "The remaining notes are on the crystal's structure and ground state.", "r²SCAN+rVV10 puts Cu's and Ag's filled d levels too high, so such a compound's gap is typically 0.6 to 1.1 eV too narrow, and can close."], "values": {"mean_charges_e": {"Ag": 0.33, "Se": 0.02, "I": -0.4}, "mean_basin_volumes_Å3": {"Ag": 21.6, "Se": 26.9, "I": 40.2}}, "structure": {"cell": {"a": 14.941, "b": 4.618, "c": 8.26}, "sites": [["Ag", "4g", 0.25, 0.3061, 0.25], ["Se", "4h", 0, 0.3992, 0.2376], ["Se", "8i", 0.1194, 0.3698, 0.6263], ["I", "4e", 0.162, 0, 0]], "relaxed_in": "r²SCAN+rVV10", "starting_structure": "a calculated one from the Materials Project"}, "ground_state": {"method": "r²SCAN+rVV10", "program": "our DFT code", "energy_above_hull_meV_per_atom": 0, "magnetic_order": "none"}, "run_times": {"this_property": ["Our DFT code, r²SCAN+rVV10 single point with Bader charges (20 atoms, 72 k-points): 25 s on 16 vCPUs (AMD EPYC)."]}}